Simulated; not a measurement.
{"formula": "K2PdBr2Cl2", "space_group": "Cmmm", "property": "spin–orbit splittings at the band edges", "method": {"name": "r²SCAN with spin–orbit coupling", "program": "dft", "known_error": "In our tests on 11 semiconductors with no atom heavier than tellurium, r²SCAN's split-off energies were typically 5% under the measured ones (in Carrier and Wei, arXiv:cond-mat/0403409), while its gaps are usually too narrow, and its spin splittings have had only one test against measurement (Sakano et al., arXiv:1205.3005)."}, "notes": ["The bands, and so the gap, were made self-consistent with spin–orbit coupling, with no atom moved.", "The crystal has an inversion, which with time reversal keeps every level twofold, so no band's spins are split.", "Coordinates of k are in the reciprocal axes of the conventional cell.", "The remaining notes are on the crystal's structure and ground state.", "In our tests on compounds of Rh, Ir, Pd, Pt or Au with oxygen or a halogen, the gap in r²SCAN+rVV10 was typically 30 to 50% narrower than HSE06's, which may itself be too wide."], "structure": {"cell": {"a": 9.521, "b": 10.661, "c": 4.12}, "sites": [["K", "4e", 0.25, 0.25, 0], ["Pd", "2c", 0.5, 0, 0.5], ["Br", "4h", 0.2419, 0, 0.5], ["Cl", "4j", 0, 0.2828, 0.5]], "relaxed_in": "r²SCAN+rVV10", "starting_structure": "a calculated one, made by putting other elements into a structure from the Materials Project or the Crystallography Open Database and relaxing it with the learned potential PET-OMat"}, "values": {"r²SCAN_gap_without_the_coupling_eV": 1.39, "r²SCAN_gap_with_the_coupling_eV": 1.34, "valence_top_at": "zone-boundary point k = (0, 1, 0)", "conduction_bottom_at": "zone-boundary point k = (0, 1, 0)", "valence_spin_splitting_meV": 0, "valence_spin_splitting_coefficient_α_eV_Å": 0, "conduction_spin_splitting_meV": 0, "conduction_spin_splitting_coefficient_α_eV_Å": 0}, "ground_state": {"method": "r²SCAN+rVV10", "program": "dft", "energy_above_hull_meV_per_atom": 0, "magnetic_order": "none"}, "notes_on_the_results": {"notes": ["Without the coupling, neither edge is a threefold level that lies clear of the other bands, so no split-off energy is given."]}, "run_times": {"this_property": ["r²SCAN single point, 2 runs (7 atoms): 7 s (48 k-points) and 13 s (192 k-points) on 4 vCPUs (Intel Xeon).", "r²SCAN single point with band energies, 2 runs (7 atoms, 48 k-points): 10 s (bands at 4 k-points) and 15 s (bands at 68 k-points) on 4 vCPUs (Intel Xeon).", "r²SCAN+SOC single point with band energies (7 atoms, 48 k-points, with a search for the band edges over many further k-points): 12 s on 16 vCPUs (Intel Xeon).", "Together these used 6.2 vCPU-minutes."]}}